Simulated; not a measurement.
{"formula": "BiRhS", "space_group": "P2_13", "property": "refractive index and optical absorption", "method": {"name": "r²SCAN by independent particles, moved to HSE06's gap, without excitons, local fields, phonons or spin–orbit coupling", "program": "dft", "known_error": "In our tests on 54 crystals with direct gaps over 1.2 eV, it missed the refractive index measured below the gap by 3% on average, while Abbe numbers were about a quarter too high, and absorption near the edge was often only half the measured."}, "notes": ["If p, d or f levels of Bi form a band edge, spin–orbit coupling mixes them, which can brighten a weak or forbidden transition, though not one that parity forbids.", "The onsets share the error of HSE06's gap. In our tests on 13 compounds of Ru, Rh or Os without moments, to which it gave under 2.3 eV, HSE06's gap was always wider than the measured one, by 0.35 eV on average.", "Coordinates of k are in the reciprocal axes of the conventional cell.", "The remaining notes are on the crystal's structure and ground state.", "The ground state's two gaps alone don't show whether spin–orbit coupling has inverted the bands.", "Without spin–orbit coupling, the gap in r²SCAN of a compound of Pb, Bi or Po can be far wider than the real one, as it is in PbTe and Bi₂Te₃.", "With spin–orbit coupling a gap in r²SCAN is usually too narrow, unless the bands are inverted, so it needn't be nearer the real one than the gap without."], "caution": "Some of these results are doubtful; see the notes after them.", "values": {"refractive_index_at_long_wavelengths": 4.61, "electronic_permittivity": 21.2, "refractive_index_at_589_nm": 4.77, "abbe_number": null, "onset_of_direct_absorption_at_1_per_μm_eV": 1.31, "onset_above_band_gap_eV": 0.37, "onset_of_direct_absorption_at_10_per_μm_eV": 1.35, "direct_absorption_at_589_nm_per_μm": 53, "efficiency_of_an_ideal_solar_cell_0.5_μm_thick_by_direct_absorption_percent": 21.1}, "structure": {"cell": {"a": 6.183}, "sites": [["Bi", "4a", 0.3722, 0.3722, 0.3722], ["Rh", "4a", 0.0205, 0.0205, 0.0205], ["S", "4a", 0.6185, 0.6185, 0.6185]], "relaxed_in": "r²SCAN", "starting_structure": "a calculated one from the Materials Project"}, "ground_state": {"method": "r²SCAN", "program": "dft", "energy_above_hull_meV_per_atom": 0, "magnetic_order": "none"}, "notes_on_the_results": {"notes": ["Every transition is moved up by 0.37 eV, which makes the least direct gap 1.31 eV, as in HSE06. The band gap in HSE06 is 0.94 eV, and without phonons nothing is absorbed between the two.", "The transition across r²SCAN's least direct gap, at a point near k = (0.32, 0, 0.22), is weak: its Kane energy 2|p|²/m is 0.39 eV, as a mean over polarisations. The first transition at that point whose mean Kane energy is 1 eV or more lies 1.40 eV higher. But absorption is strong just above that gap, so the transition across the least direct gap doesn't describe the edge.", "Up to 8 eV, the mean ε₂, smoothed, has peaks of 37 at 1.9 eV and 17 at 4.8 eV.", "Light of 589 nm lies above the direct gap, so the index there is the real part of a complex one, which we haven't tested and which can change fast with the wavelength. The index doesn't rise from 656 nm to 486, where it is 5.27 and 3.34, so it has no Abbe number.", "Sunlight (AM1.5G) offers 51.5 mA/cm² above the band gap of 0.94 eV, of which a film 500 nm thick on a mirror, with no reflection at its front, absorbs 35.6. With only the radiative loss of a perfect absorber with that gap, a film's efficiency would be 21.1%. That counts only direct absorption. With so indirect a gap a real film also absorbs with a phonon's help, as silicon does, and could be far more efficient.", "Spin–orbit coupling, which is left out, narrows the least direct gap by 0.20 eV, and may move the onsets by as much."]}, "run_times": {"this_property": ["HSE06 single point with band energies (12 atoms, 54 k-points, bands at 4 k-points): 60 s on 16 vCPUs (AMD EPYC).", "HSE06 single point (12 atoms, 54 k-points): 25 s on 16 vCPUs (AMD EPYC).", "r²SCAN single point with independent-particle optics, 2 runs (12 atoms, 128 k-points): 16 s (1 k-point for the optics, 38 empty bands) and 2.9 min (67 empty bands) on 4 vCPUs (AMD EPYC).", "Together these used 35 vCPU-minutes."]}}